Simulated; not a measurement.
{"formula": "CsNiPdF5", "space_group": "Imma", "property": "electronic permittivity and Born charges", "method": {"name": "HSE06 perturbation theory, with the ions held, on the structure from r²SCAN+U (U = 2.4 eV on Ni), in its magnetic order", "program": "dft", "known_error": "In our tests of HSE06 on 15 magnetic insulators, beside four in which it gave no value or didn't finish, the electronic permittivity was typically 6% from the measured one, and no crystal's mean error was much over 10%, except in two compounds of Eu, whose values were 20 and 51% too high."}, "notes": ["The indices and the reflectance, at normal incidence, hold well below the gap and above the vibrations, and the polarisability is by Clausius and Mossotti's relation. A single permittivity is a mean over directions, and the single index and the reflectance follow from the mean electronic permittivity. The principal indices are listed lowest first, and the birefringence is their spread.", "Tensors have x along a and y in the plane of a and b, and a Born tensor is that of the atom at its site's listed position, with a row for each direction of the field. An element's sites are numbered in the structure's order.", "The structure's stability wasn't tested in HSE06.", "The remaining notes are on the crystal's structure and ground state.", "In our tests on five chlorides and bromides, the gap in r²SCAN with a U was up to 1.5 eV too narrow. We have tested no fluoride, whose gap may be several eV too narrow.", "r²SCAN+U can choose the wrong magnetic order, or give one to a crystal that really has none."], "caution": "Some of these results are doubtful; see the notes after them.", "values": {"electronic_permittivity": 2.61, "refractive_index": 1.62, "principal_refractive_indices": [1.587, 1.629, 1.63], "birefringence": 0.043, "reflectance_below_the_gap": 0.055, "electronic_polarisability_Å3_per_formula_unit": 10.7, "electronic_permittivity_tensor": [[2.52, 0, 0], [0, 2.66, 0], [0, 0, 2.65]], "born_charges_e": [{"site": "Cs", "mean": 1.38, "tensor": [[1.43, 0, 0], [0, 1.52, 0], [0, 0, 1.21]]}, {"site": "Ni", "mean": 2.27, "tensor": [[2.17, 0, 0], [0, 2.34, 0.27], [0, 0.11, 2.3]]}, {"site": "Pd", "mean": 1.83, "tensor": [[0.57, 0, 0.34], [0, 2.42, 0], [0.18, 0, 2.5]]}, {"site": "F1", "mean": -1.16, "tensor": [[-0.88, 0, 0], [0, -1.65, 0], [0, 0, -0.96]]}, {"site": "F2", "mean": -1.08, "tensor": [[-0.82, -0.1, -0.26], [-0.13, -1.16, -0.63], [-0.28, -0.62, -1.26]]}]}, "structure": {"cell": {"a": 6.464, "b": 7.544, "c": 10.553}, "sites": [["Cs", "4e", 0, 0.25, 0.6179], ["Ni", "4a", 0, 0, 0], ["Pd", "4c", 0.25, 0.25, 0.25], ["F", "4e", 0, 0.25, 0.9308], ["F", "16j", 0.2291, 0.0638, 0.1196]], "relaxed_in": "r²SCAN+U (U = 2.4 eV on Ni)", "starting_structure": "a calculated one from the Materials Project"}, "ground_state": {"method": "r²SCAN+U", "program": "dft", "energy_above_hull_meV_per_atom": 0, "magnetic_order": "antiferromagnetic"}, "notes_on_the_results": {"notes": ["Where the gap without exact exchange is narrow or closed, as it is here, HSE06's electronic permittivity can be far off."]}, "run_times": {"this_property": ["HSE06 single point (16 atoms, 32 k-points, spin-polarised): 38 s on 16 vCPUs (AMD EPYC).", "HSE06 DFPT permittivity and Born charges with their ground state (16 atoms, 32 k-points, further k-points of its own for the field's response, spin-polarised): 6.1 min on 32 vCPUs (AMD EPYC).", "Together these used 3.4 vCPU-hours."]}}